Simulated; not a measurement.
{"formula": "Rb3GdF6", "space_group": "C2", "property": "orbital make-up of the electronic states", "method": {"name": "r²SCAN, with Löwdin's projections of the states", "program": "our DFT code", "known_error": "In our tests on 61 crystals, our DFT code and VASP agreed within 0.05 eV on a centre and 1 point on a share nine times in ten, but another choice of orbitals often changes a share by 10 to 60% of itself, and typically moves a centre by 0.1 eV, or by 0.3 for an early metal's d and 0.7 for a metal's p."}, "notes": ["Our DFT code projects the states on free atoms' orbitals, made orthogonal by Löwdin's method, and our own script averages over energy, so counts and shares are approximate.", "A shell's centre is the mean energy of the middle 80% of its filled states, over all its element's atoms, and its marks are the means around their 10% and 90% points. Its count includes its share of the bonds, so a formally empty shell has one too.", "What a shell has below the lowest energy that is counted, as in the 2s bands of N, O and F, is left out, so its count can be short.", "r²SCAN puts Gd's filled 4f states about 3 eV too high, and its empty ones too low.", "Energies are from the valence-band top, and states are counted down to −12 eV, or −17 for Rb 4p. A shell may have gaps between its marks, so its centre is a mean and needn't be a level. Weight in a distant band can pull a mark far out, and the centre too.", "The shares of the highest filled and the lowest empty state are means over any states that are degenerate with them. Those within 0.3 eV can differ, since a flatter band nearby can outweigh that state.", "The rest of the states lies in shells that aren't named, such as most elements' outer s, or in no orbital, as between the atoms. At the lowest empty state it is so large that the named shells are a poor description. Most metals' empty p shells aren't projected on, so their neighbours' counts and shares take in part of that weight.", "The d shell of Gd is wide enough to take in part of the neighbours' states, so its weight in the filled states can be too high.", "These states are calculated without spin–orbit coupling, which would split Gd 4f and Rb 4p.", "The remaining notes are on the crystal's structure and ground state.", "The gap of a halide in r²SCAN is typically 25 to 35% too narrow, by our tests.", "r²SCAN can choose the wrong magnetic order, or give one to a crystal that really has none."], "caution": "The crystal's structure or ground state is in some doubt; see the notes after the results.", "structure": {"cell": {"a": 11.445, "b": 6.678, "c": 6.781, "beta": 124.28}, "sites": [["Rb", "2a", 0, 0, 0], ["Rb", "4c", 0.2465, 0.9857, 0.7262], ["Gd", "2b", 0, 0.5034, 0.5], ["F", "4c", 0.0681, 0.2651, 0.3577], ["F", "4c", 0.0712, 0.7259, 0.3454], ["F", "4c", 0.2149, 0.5374, 0.8331]], "relaxed_in": "r²SCAN", "starting_structure": "a calculated one from the Alexandria database"}, "values": {"filled_shells": {"Rb 4p": {"electrons_per_atom": 6.0, "centre_eV": -7.59, "lower_mark_eV": -7.8, "upper_mark_eV": -7.2}, "Gd 5d": {"electrons_per_atom": 1.0, "centre_eV": -1.92, "lower_mark_eV": -2.6, "upper_mark_eV": -1.7}, "Gd 4f": {"electrons_per_atom": 7.1, "centre_eV": -0.63, "lower_mark_eV": -1.6, "upper_mark_eV": 0.0}, "F 2p": {"electrons_per_atom": 5.7, "centre_eV": -1.39, "lower_mark_eV": -2.1, "upper_mark_eV": -0.8}}, "shares_within_0.3_eV_of_the_valence_band_top_percent": {"Gd 4f": 61, "F 2p": 37, "the rest": 2}, "shares_within_0.3_eV_of_the_conduction_band_bottom_percent": {"Gd 4f": 94, "the rest": 6}, "shares_of_the_highest_filled_state_percent": {"Gd 4f": 59, "F 2p": 40, "the rest": 1}, "shares_of_the_lowest_empty_state_percent": {"Gd 5d": 1, "the rest": 99}, "other_spins_edge_below_the_valence_band_top_eV": 0.76, "other_spins_edge_above_the_conduction_band_bottom_eV": 0.05, "top_and_bottom_have_opposite_spins": false}, "ground_state": {"method": "r²SCAN", "program": "our DFT code", "energy_above_hull_meV_per_atom": 30, "magnetic_order": "ferromagnetic", "kind_of_order_is_decided_in_this_method": false}, "notes_on_the_results": {"notes": ["The highest energy at which Rb 4p holds most of the states is −7.19 eV, and the next band begins 4.85 eV above that.", "The remaining notes are on the crystal's structure and ground state.", "Another structure of this formula, one built by analogy in space group P2_1/c, lies 8 meV per atom below the crystal.", "The magnetic order is undecided, since the lowest states are too close to rank with confidence.", "The gap depends on the order: in r²SCAN and on the same k-points, another state, with opposed spins and no net moment, has a gap that is 0.05 eV wider."]}, "run_times": {"this_property": ["Our DFT code, r²SCAN single point with density of states (10 atoms, 5×5×5 k-mesh, 10×10×10 k-mesh for the density of states, spin-polarised): 1.8 min on 16 vCPUs (Intel Xeon)."]}}